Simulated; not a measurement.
{"formula": "Ca2Mg5Si8O22(OH)2", "space_group": "C2/m", "property": "relaxed structure and ground state", "method": {"name": "B3LYP", "program": "dft", "in_general": "The crystal is relaxed with density functional theory in a plane-wave PAW code, using B3LYP, a hybrid functional that was fitted to molecules, with a fifth of exact exchange, with spin. DFT starts from a learned potential's guess (PET-MAD or PET-OMat) where that lies near the starting structure, and from the starting structure too where the guess goes far. A few collinear magnetic orders are tried wherever a moment survives, and the relaxation keeps the starting symmetry unless such an order lowers it. All this is at 0 K, for perfectly ordered crystals, without zero-point energy, spin–orbit coupling, a Hubbard U or long-range dispersion forces. Here r²SCAN relaxes each crystal first and searches its magnetic orders. B3LYP then relaxes it again on a coarser k-mesh, and its energy is corrected to the usual mesh by the change that r²SCAN shows between the two. In HSE06, where we tested it, that leaves an error of about 2 meV per atom in an insulator, and up to 20 in a metal. Where both functionals give a crystal no moments and a gap of over 0.15 eV, and r²SCAN shows that the coarser mesh displaces its structure, that is corrected in the same way."}, "structure": {"cell": {"a": 9.978, "b": 18.173, "c": 5.325, "beta": 104.2}, "sites": [["Ca", "4g", 0, 0.2776, 0], ["Mg", "2c", 0, 0, 0.5], ["Mg", "4g", 0, 0.0883, 0], ["Mg", "4h", 0, 0.1778, 0.5], ["H", "4i", 0.2059, 0, 0.2617], ["Si", "8j", 0.2133, 0.3291, 0.6997], ["Si", "8j", 0.2239, 0.4158, 0.2083], ["O", "4i", 0.107, 0, 0.2138], ["O", "4i", 0.3303, 0, 0.7921], ["O", "8j", 0.11, 0.0868, 0.7166], ["O", "8j", 0.1192, 0.1724, 0.2229], ["O", "8j", 0.1324, 0.2538, 0.7045], ["O", "8j", 0.1591, 0.368, 0.4104], ["O", "8j", 0.1607, 0.3801, 0.921]], "relaxed_in": "B3LYP", "starting_structure": "a measured one from the Crystallography Open Database", "before_relaxation": {"space_group": "C2/m", "cell": {"a": 9.836, "b": 18.045, "c": 5.275, "beta": 104.75}, "sites": [["Ca", "4g", 0, 0.278, 0], ["Mg", "2c", 0, 0, 0.5], ["Mg", "4g", 0, 0.0878, 0], ["Mg", "4h", 0, 0.1765, 0.5], ["H", "4i", 0.196, 0, 0.264], ["Si", "8j", 0.2116, 0.3289, 0.6953], ["Si", "8j", 0.2194, 0.4161, 0.2028], ["O", "4i", 0.1085, 0, 0.2155], ["O", "4i", 0.3377, 0, 0.7928], ["O", "8j", 0.1119, 0.0857, 0.718], ["O", "8j", 0.1187, 0.1709, 0.2244], ["O", "8j", 0.1351, 0.2519, 0.7069], ["O", "8j", 0.1534, 0.3656, 0.3995], ["O", "8j", 0.156, 0.3812, 0.9109]]}}, "values": {"volume_Å3_per_atom": 11.42, "density_g_per_cm3": 2.88, "formation_energy_eV_per_atom": -2.997, "band_gap_eV": 7.08, "least_direct_gap_eV": 7.08, "magnetic_order": "none"}, "measured": ["Measured at an unlisted temperature: a = 9.836 Å, b = 18.045 Å, c = 5.275 Å and β = 104.75° (Merli et al., American Mineralogist 85, 532, 2000; COD 9002334). The relaxed volume is 3.4% larger. In the measured cell, the relaxed fractional coordinates put every atom within 0.11 Å of its measured place."], "notes_on_the_results": {"notes": ["Relaxed Ca₂Mg₅Si₈O₂₂(OH)₂: space group C2/m, 41 atoms in the primitive cell, 11.42 Å³ per atom, 2.88 g/cm³", "Neighbours: Ca has 8 O (6 at 2.33 to 2.56 and 2 at 2.88 Å). Mg1, Mg2 and Mg3 have 6 O at 2.03 to 2.16 Å [MgO₆ octahedron, angles 80 to 97°]. H has 1 O at 0.96 Å, and faces 1 O at 2.79 Å (O–H···O 116°, beyond van der Waals contact). Si1 and Si2 have 4 O at 1.59 to 1.68 Å [SiO₄ tetrahedron, angles 102 to 118°]. O1 has 1 H at 0.96 Å and 3 Mg (1 at 2.06 and 2 at 2.10 Å). O2 has 2 Si at 1.62 Å (141° apart). O3 has 1 Si at 1.61 Å and 3 Mg (1 at 2.07, 1 at 2.10 and 1 at 2.16 Å). O4 has 1 Si at 1.62 Å, 2 Mg at 2.11 Å and 1 Ca at 2.41 Å. O5 has 1 Si at 1.59 Å, 1 Mg at 2.03 Å and 1 Ca at 2.33 Å. O6 has 2 Si at 1.64 and 1.66 Å (138° apart) and 1 Ca at 2.88 Å. O7 has 2 Si at 1.64 and 1.68 Å (139° apart) and 1 Ca at 2.56 Å. The shortest Si–Si distance is 3.06 Å, Ca–Si 3.10 Å, Mg–Mg 3.11 Å, Mg–Si 3.20 Å and Ca–Mg 3.22 Å.", "Formation energy: −2.997 eV per atom, from fcc Ca (space group Fm-3m), hcp Mg (space group P6_3/mmc), H₂ molecules, Si (space group Fd-3m) and O₂ molecules.", "Magnetism: no moments.", "r²SCAN had relaxed the crystal to 11.06 Å³ per atom.", "Band gap (B3LYP): 7.08 eV, direct, at Γ. On this structure r²SCAN's gap is 5.66 eV, and direct."]}, "run_times": {"this_calculation": ["The learned potential PET-MAD, first guess at the structure, which DFT may not use (41 atoms): 13 s on 4 vCPUs (AMD EPYC).", "r²SCAN single point, 3 runs (41 atoms): from 11 s to 18 s (both of those: 105 k-points) on 16 vCPUs, summing to 42 s.", "r²SCAN single point (41 atoms, 9 k-points): 15 s on 4 vCPUs (Intel Xeon).", "r²SCAN relaxation (41 atoms, 24 k-points, 5 steps): 13 s on 16 vCPUs (Intel Xeon).", "B3LYP relaxation (41 atoms, 9 k-points, 6 steps): 1.8 min on 16 vCPUs (Intel Xeon).", "r²SCAN single point with band energies, 2 runs (41 atoms, 20 k-points): 15 s (bands at 5 k-points) and 24 s (bands at 66 k-points) on 16 vCPUs.", "B3LYP single point (41 atoms, 12 k-points): 37 s on 16 vCPUs (Intel Xeon).", "Together these used 65 vCPU-minutes."]}}